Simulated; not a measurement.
{"formula": "EuCo9Si2", "space_group": "I4_1/amd", "property": "Bader charges", "method": {"name": "r²SCAN, with Bader's analysis of the density", "program": "our DFT code", "known_error": "In our tests on over 100 crystals, our DFT code's and VASP's mean charges of an element differed by 0.01 e in the median, and by about 0.3 e at most, in perchlorates, where our DFT code's match a calculation with all the electrons."}, "notes": ["Sites are numbered by element in the order of the structure's list, and are given only where an element's atoms differ by 0.05 e or more.", "A Bader charge is not an oxidation state: in a salt it's usually smaller, and in an alloy it also counts how the atoms share the space.", "Our own script averages the atoms' charges, and gives any maximum of the density on a bond between two like atoms of a non-metal or metalloid to those atoms.", "Electrons between the atoms, as in an electride, count as an atom's unless the density has a maximum there.", "The remaining notes are on the crystal's structure and ground state.", "r²SCAN puts Eu's filled 4f levels too high, which narrows the gap of a compound of divalent Eu or closes it, and its volume can be 5% too small. It also binds trivalent Eu too weakly, by about 0.6 eV for each Eu atom beyond its usual error, in our test against measurement. r²SCAN puts the magnetic metals Cr, Fe and Co too low in energy beside many of their compounds, so one that has been made can seem unstable, most of all where that element is among its competing phases.", "r²SCAN can give a metal moments that are too large, or that the real one lacks, and can choose the wrong order."], "values": {"mean_charges_e": {"Eu": 1.36, "Co": -0.19, "Si": 0.16}, "charges_of_unlike_sites_e": {"Co1": 0.0, "Co2": -0.21}, "mean_basin_volumes_Å3": {"Eu": 16.6, "Co": 12.1, "Si": 11.6}}, "structure": {"origin_choice": 2, "cell": {"a": 9.569, "c": 6.486}, "sites": [["Eu", "4a", 0, 0.75, 0.125], ["Co", "4b", 0, 0.25, 0.375], ["Co", "32i", 0.1227, 0.0421, 0.1921], ["Si", "8d", 0, 0, 0.5]], "relaxed_in": "r²SCAN", "starting_structure": "a calculated one from the Materials Project"}, "ground_state": {"method": "r²SCAN", "program": "our DFT code", "energy_above_hull_meV_per_atom": 95, "magnetic_order": "ferrimagnetic"}, "run_times": {"this_property": ["Our DFT code, r²SCAN single point with Bader charges (24 atoms, 320 k-points, spin-polarised): 2.1 min on 16 vCPUs (AMD EPYC)."]}}